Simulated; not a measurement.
{"formula": "TiRu", "space_group": "Pm-3m", "property": "relaxed structure and ground state", "method": {"name": "r²SCAN", "program": "VASP 6.6.1", "in_general": "The crystal is relaxed with density functional theory in VASP, a plane-wave PAW code, using r²SCAN, a meta-GGA functional, with spin. DFT starts from a learned potential's guess (PET-MAD or PET-OMat) where that lies near the starting structure, and from the starting structure too where the guess goes far. A few collinear magnetic orders are tried wherever a moment survives, and the relaxation keeps the starting symmetry unless such an order lowers it. All this is at 0 K, for perfectly ordered crystals, without zero-point energy, spin–orbit coupling, a Hubbard U or long-range dispersion forces. VASP gives the energies, forces and stresses, and our own optimiser moves the atoms and the cell, with the stress corrected for the finite cutoff."}, "structure": {"cell": {"a": 3.066}, "sites": [["Ti", "1a", 0, 0, 0], ["Ru", "1b", 0.5, 0.5, 0.5]], "relaxed_in": "r²SCAN", "starting_structure": "a measured one from the Crystallography Open Database", "before_relaxation": {"space_group": "Pm-3m", "cell": {"a": 3.07}, "sites": [["Ti", "1a", 0, 0, 0], ["Ru", "1b", 0.5, 0.5, 0.5]]}}, "values": {"volume_Å3_per_atom": 14.41, "density_g_per_cm3": 8.58, "formation_energy_eV_per_atom": -0.841, "cohesive_energy_eV_per_atom": 6.32, "band_gap_eV": 0.0, "magnetic_order": "none"}, "measured": ["Measured at an unlisted temperature: a = 3.070 Å (Russian Metallurgy, page 155, 1973; COD 1537946). The relaxed volume is 0.4% smaller."], "notes_on_the_results": {"notes": ["Relaxed TiRu: space group Pm-3m, 2 atoms in the primitive cell, 14.41 Å³ per atom, 8.58 g/cm³", "Neighbours: Ti has 8 Ru at 2.66 Å and 6 Ti at 3.07 Å. Ru has 8 Ti at 2.66 Å and 6 Ru at 3.07 Å.", "Formation energy: −0.841 eV per atom, from ω-Ti (space group P6/mmm, lower in r²SCAN than its usual form) and hcp Ru (space group P6_3/mmc).", "Cohesive energy: 6.32 eV per atom, from free atoms. The elements' own are Ti 4.67, Ru 6.29. These all leave out spin–orbit coupling, which usually lowers a free atom's energy more than a bound one's, and so would probably lower the crystal's cohesive energy by up to about 0.12 eV per atom.", "Magnetism: no moments. No lower state came from starting with parallel spins.", "Band gap (r²SCAN): none, so it is a metal. Its electrons could fill whole bands, but these overlap the next by at least 1.73 eV. The density of states at the Fermi level, averaged over about 0.1 eV, is 0.23 per eV per atom."]}, "run_times": {"this_calculation": ["VASP, r²SCAN single point, 3 runs (2 atoms, light settings): from 17 s (1,372 k-points) to 29 s (1,372 k-points, spin-polarised) on 4 vCPUs (AMD EPYC), summing to 67 s.", "The learned potential PET-OMat, finite-difference Hessian to precondition DFT's relaxation, 2 runs (2 atoms): 12 to 14 s each on 4 vCPUs (AMD EPYC).", "VASP, r²SCAN relaxation, 2 runs (2 atoms, 2 steps): 38 s (1,458 k-points) and 59 s (3,456 k-points) on 4 vCPUs (AMD EPYC).", "VASP, r²SCAN single point with band energies (2 atoms, 1,458 k-points, bands at 140 k-points): 35 s on 4 vCPUs (AMD EPYC).", "Together these used 15 vCPU-minutes."]}}